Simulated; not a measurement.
{"film": "amorphous Ga–Zn oxide (Ga:Zn = 1:2)", "defect": "an oxygen vacancy", "method": "Plane-wave PAW DFT in VASP 6.6.1, with the potentials In_d, Ga_d_GW, Zn, O and H, at 450 eV, in a periodic amorphous cell of about 72 metal atoms, made self-consistent at the one k-point (¼, ¼, ¼). Each run begins with a rough one in PBEsol, which in a charged cell gives a BRMIX warning, as it starts from neutral atoms. Every run is a single point at a structure that r²SCAN relaxed in our DFT code, in a cell that a learned potential had quenched. A defect's structure is a minimum from a search about one site. It needn't be the lowest there, nor its charge the stable one. The cell has one defect for about 100 O, and a uniform background cancels any charge. Its O are matched to the perfect film's by the least movement, which also names any vacant site, and a distance from the defect is from the nearest of that site and its H. r²SCAN and LAK are meta-GGAs, and HSE06 is a screened hybrid. A quadrupole coupling, as NMR sees it, is C_Q = eQV_zz/h, where V_zz is the largest principal value in size of the electric field gradient at the nucleus, with the atoms at rest and no spin. η is that tensor's asymmetry, from 0 to 1, and near 1 the sign of C_Q means little. Q is 2.85783 for ²H, −25.58 for ¹⁷O, 772 for ¹¹⁵In, 107 for ⁷¹Ga and 122 for ⁶⁷Zn, in mb (Pyykkö, Mol. Phys. 116, 1328, 2018), the last good to 8%. The cores are frozen, so their polarisation is left out. The atoms described are any H, any hydroxyl's O, the nearest metal to any H on metal and, where electrons are trapped, the nearby metal or pair of metals whose spheres gain most s electrons in r²SCAN. Beside an H, those must also match the metals that hold the electrons in our DFT code. If that leaves no O or no metal, the most changed one is added, which is that within 4 Å whose 1s level the defect moves most, up or down. In, Ga and Zn count as bonded to O within 2.65, 2.35 and 2.5 Å, and to H within 2.45, 2.2 and 2.25, and H to O within 1.3.", "film's_making": "The film is modelled by 7 cubic, periodic and stoichiometric cells of 156 atoms, with no surface and no hydrogen of their own. A learned potential cooled each from a melt, at 30 K/ps from 1,900 to 700 K, at no pressure. Most compositions were cooled more slowly, but those like this one then tend to crystallise. 1 more of this film's cells was dropped for beginning to crystallise. r²SCAN relaxed the cells to zero pressure, though a cube keeps a shear stress of about 1 GPa, and aged them: it put a vacancy (neutral, and +2) or a proton at each O, or a hydride beside each metal atom, relaxed, undid that and relaxed again, and kept any form that was over 0.04 eV lower with no O–O or metal–metal bond. A wider search can still find lower ones. A sputtered or ALD film isn't made so, and its structure may differ.", "known_errors": "Against PySCF's r²SCAN with all electrons in 11 small molecules, the gradients at In, Ga and Zn were on average 10 to 12% too small with the usual potentials, and 2 to 4% with semicore ones, which free the next s and p shells. With either they were about 4% too small at O, and 3% too large at H. In four cells of amorphous InGaZnO₄, semicore potentials raised In's by 10%, Ga's by 9% and Zn's by 4%. No value here is corrected for that. In five defects' cells with the usual potentials, a cutoff of 600 eV or four k-points moved an element's in r²SCAN by under 1% on average. No larger cell was tried, and no second code has repeated a film.", "lab_check": "Against seven measured couplings of Zn, Ga and O in crystalline oxides and hydroxides, r²SCAN's median miss was 20%, which misses our bar of 15%, LAK's 20% and HSE06's 18%. r²SCAN's were 20 to 26% too small at three Ga, 43% at the one Zn, and up to 17% too large at three O. With semicore potentials, which we tried afterwards, its median miss was 18%. We found none at In or H, or in a film.", "series": "Quadrupole couplings: oxygen vacancies in amorphous Ga–Zn oxide (Ga:Zn = 1:2)", "cell": {"name": "cell 6, site 73", "atoms_with_no_defect": "Ga24 Zn48 O84", "side_Å": 12.54, "film's_density_g/cm³": 5.14}, "charge": "+2", "metals_about_the_vacant_site_in_the_perfect_film": "GaZn2", "atoms_within_4_Å_of_the_defect_or_described_below,_by_their_numbers_in_this_cell,_xyz_in_Å": "the vacant site: 0.00 0.00 0.00; Zn 50: -0.52 1.59 -1.74; Ga 17: -1.77 -0.78 1.50; O 99: 1.29 1.26 -2.07; O 138: -1.77 0.87 2.19; O 105: -2.82 -0.98 0.09; Zn 46: 2.21 -0.41 -1.97; O 95: -1.38 0.26 -2.82; O 76: -1.44 2.80 -0.64; O 147: -0.91 -2.07 2.30; Zn 44: -2.56 -0.85 -1.81; Zn 66: -1.95 2.56 1.26; Zn 53: 0.00 1.58 3.13; O 77: 3.32 -1.40 -0.71; O 148: 3.42 0.99 1.19; O 143: -0.23 3.18 2.10; Zn 47: 0.09 3.94 0.19; O 137: 1.89 3.45 0.27; O 121: 2.55 -1.93 2.31; Zn 41: 2.94 -0.14 2.67", "nuclei": [{"nucleus": "¹⁷O of atom 148", "is": "the most changed O within 4 Å", "neighbours_(and_how_many_O_each_metal_has)": "Ga at 1.83 Å (4 O), Zn at 1.88 Å (4 O), Zn at 1.92 Å (4 O)", "from_the_defect_Å": 3.75, "in_the_perfect_film": "Ga at 1.89 Å (4 O), Zn at 1.99 Å (4 O), Zn at 2.00 Å (4 O), Zn at 2.11 Å (4 O)", "moved_from_there_Å": 0.39, "in_the_perfect_film_in_r²SCAN": {"C_Q_MHz": -2.33, "η": 0.38}, "C_Q_MHz": {"r²SCAN": 4.91, "LAK": 4.47, "HSE06": 5.11}, "η": {"r²SCAN": 0.62, "LAK": 0.63, "HSE06": 0.62}}, {"nucleus": "⁷¹Ga of atom 17", "is": "the most changed metal within 4 Å", "neighbours": "O at 1.74, 1.76 and 1.79 Å; nearest metal Zn at 3.02 Å", "from_the_defect_Å": 2.45, "in_the_perfect_film": "O at 1.80, 1.82, 1.83 and 1.88 Å; nearest metal Zn at 3.10 Å", "moved_from_there_Å": 0.65, "in_the_perfect_film_in_r²SCAN": {"C_Q_MHz": -11.8, "η": 0.97}, "C_Q_MHz": {"r²SCAN": 66.9, "LAK": 66.9, "HSE06": 69.5}, "η": {"r²SCAN": 0.23, "LAK": 0.23, "HSE06": 0.24}}], "other_atoms_within_4_Å": {"columns": "the atom (and its neighbours), its distance from the defect in Å, C_Q in MHz in the perfect film in r²SCAN, the same here in r²SCAN, LAK and HSE06, and η here in r²SCAN", "rows": ["Zn 50 (3 O, was 4 O) 2.41 11.0 57.4 58.3 58.1 0.26", "O 99 (GaZn2) 2.74 3.95 5.55 5.22 5.76 0.19", "O 138 (GaZn3) 2.95 -2.03 -2.97 -2.75 -3.13 0.80", "O 105 (GaZn2) 2.99 4.45 5.78 5.35 5.94 0.25", "Zn 46 (4 O) 2.99 -19.3 34.5 35.1 35.2 0.85", "O 95 (GaZn2) 3.15 4.71 4.86 4.45 5.07 0.81", "O 76 (Zn4) 3.21 2.84 2.81 2.56 2.92 0.58", "O 147 (GaZn2) 3.22 4.06 5.14 4.84 5.30 0.73", "Zn 44 (4 O) 3.25 19.8 17.2 17.4 17.8 0.52", "Zn 66 (4 O) 3.46 -16.5 -15.1 -15.3 -15.5 0.83", "Zn 53 (4 O) 3.50 34.9 31.5 32.1 32.1 0.92", "O 77 (Zn4) 3.67 -1.52 -2.70 -2.54 -2.76 0.72", "O 143 (Zn4) 3.81 3.73 4.50 4.28 4.62 0.55", "Zn 47 (5 O, was 4 O) 3.94 41.7 25.2 25.8 25.6 0.67", "O 137 (GaZn2) 3.94 3.38 4.08 3.68 4.32 0.69", "O 121 (Zn3) 3.95 4.05 4.41 3.94 4.62 0.08", "Zn 41 (4 O) 3.98 -23.7 27.9 28.3 28.6 0.70"]}, "run_times": ["r²SCAN ground state, with core levels and field gradients, in VASP, 2 runs (155 to 156 atoms): 337 to 522 s each on 16 vCPUs (AMD EPYC).", "LAK ground state, with core levels and field gradients, in VASP (155 atoms): 867 s on 16 vCPUs (AMD EPYC).", "HSE06 ground state, with core levels and field gradients, in VASP (155 atoms): 3,082 s on 16 vCPUs (AMD EPYC)."]}